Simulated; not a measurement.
{"formula": "CsAg2BrCl2", "space_group": "P2_1/m", "property": "effective masses", "method": {"name": "r²SCAN+rVV10 without spin–orbit coupling or phonons, as the bare bands' conductivity masses, averaged over each edge's carriers at 300 K", "program": "The DFT code and BoltzTraP2 26.3.1", "known_error": "We have no test on bands as narrow as its holes', whose masses depend strongly on the functional, and whose real carriers often hop as small polarons, while in our tests the electrons' masses of 12 semiconductors were 8% off HSE06's."}, "notes": ["A carrier's mass is the harmonic mean over directions.", "The distance to the next band is the least at one k-point, among the states within 0.1 eV of the edge.", "Values are capped at 50 mₑ. A heavier mass is only rough, and the interpolation's noise can make it far too light.", "The remaining notes are on the crystal's structure and ground state.", "r²SCAN+rVV10 puts Cu's and Ag's filled d levels too high, so such a compound's gap is typically 1 to 2 eV too narrow, and can close."], "values": {"electron_mass_mₑ": 0.5, "electron_masses_by_direction_mₑ": {"at 16° from c": 0.44, "along b": 0.52, "at 16° from the normal to the bc plane": 0.54}, "electron_density_of_states_mass_mₑ": 0.48, "effective_density_of_conduction_states_at_300_K_per_cm3": 8.4e+18, "conduction_bottom_at": "Γ", "distance_to_the_next_conduction_band_eV": 2.32, "hole_mass_mₑ": 3.1, "hole_masses_by_direction_mₑ": {"along c": 1.2, "along b": 7.5, "normal to the bc plane": "over 50"}, "hole_density_of_states_mass_mₑ": 5.6, "effective_density_of_valence_states_at_300_K_per_cm3": 3.3e+20, "valence_top_at": "Γ", "distance_to_the_next_valence_band_eV": 0.02}, "structure": {"cell": {"a": 7.719, "b": 5.895, "c": 7.918, "beta": 106.49}, "sites": [["Cs", "2e", 0.1469, 0.25, 0.3121], ["Ag", "4f", 0.4016, 0.0034, 0.8133], ["Br", "2e", 0.7125, 0.25, 0.9292], ["Cl", "2e", 0.1106, 0.25, 0.7457], ["Cl", "2e", 0.6229, 0.25, 0.4506]], "relaxed_in": "r²SCAN+rVV10", "starting_structure": "a calculated one from the Alexandria database"}, "ground_state": {"method": "r²SCAN+rVV10", "program": "dft", "energy_above_hull_meV_per_atom": 27, "magnetic_order": "none"}, "notes_on_the_results": {"notes": ["Holes, whose edge lies at Γ: 1.21 mₑ along c, 7.52 along b and 56 normal to the bc plane, with a harmonic mean of 3.07. Their density-of-states mass, with all bands and valleys, is 5.57 mₑ. At the edge's own wavevector, the next band lies 0.10 eV lower. Among the states within 0.1 eV of the edge, that vertical distance falls to about 0.02 eV."]}, "run_times": {"this_property": ["r²SCAN+rVV10 single point with band energies, 5 runs (12 atoms, 24 k-points): from 8 s (bands at 55 k-points) to 27 s (bands at 287 k-points) on 16 vCPUs (Intel Xeon), summing to 95 s.", "BoltzTraP2, band interpolation and Boltzmann transport (12 atoms, 7 bands, 566 irreducible k-points): 7 s on 4 vCPUs (AMD EPYC).", "Together these used 26 vCPU-minutes."]}}